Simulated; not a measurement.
{"formula": "CaRhGa5", "space_group": "P4/mmm", "property": "relaxed structure and formation energy", "method": {"name": "r²SCAN", "program": "dft", "known_error": "On alloys and other crystals with few anions or none in our tests, it missed measured formation enthalpies by 0.05 eV per atom and volumes by 1.5% on average. Its competing phases and elements may have used any of our builds. Put on one zero, their energies agreed within 0.13 meV per atom in nine of ten, but about one magnetic run in fifty ended in another state."}, "notes": ["A learned potential took the relaxation's first steps, and DFT finished it. No distortion of lower symmetry was looked for, except any that an order of spins or orbitals brings, so the crystal may be unstable against one.", "The hull is built from a list of measured and predicted phases of these elements, in the same method. Most of those were relaxed by a learned potential and then loosely by DFT, which in a few left the potential's cell as it was.", "In our tests the cohesive energies of 22 transition metals missed by 0.4 eV per atom on average, and a compound carries its elements' errors in proportion.", "The states at the Fermi level are averaged over about 0.1 eV.", "A label such as Ga1 counts that element's sites, in the structure's order.", "The formation energy is relative to fcc Ca, fcc Rh and α-Ga.", "Our list of phases has no other structure of this formula, so none was compared."], "values": {"formation_energy_eV_per_atom": -0.478, "energy_above_hull_meV_per_atom": 66, "cohesive_energy_eV_per_atom": 3.58, "band_gap_eV": 0.0, "states_at_fermi_level_per_eV_per_atom": 0.29, "unenhanced_sommerfeld_coefficient_mJ_per_K2_per_mol_of_atoms": 0.69, "density_g_per_cm3": 6.42, "volume_Å3_per_atom": 18.16, "magnetic_order": "none", "dimensions_of_bonding": 3, "is_polar": false, "nearest_neighbours_Å": {"Rh–Ga": 2.54, "Ga–Ga": 2.68, "Ca–Ga": 2.99}, "neighbours": {"Ca": "12 Ga (8 at 2.99 and 4 at 3.05 Å)", "Rh": "8 Ga at 2.54 Å [cube]", "Ga1": "8 Ga at 2.99 Å and 4 Ca at 3.05 Å [cuboctahedron]", "Ga2": "2 Rh at 2.54 Å, 7 Ga (1 at 2.68, 2 at 2.99 and 4 at 3.05 Å) and 2 Ca at 2.99 Å"}, "shortest_distances_of_other_pairs_Å": {"Ca–Rh": 3.41}, "lowest_mixture_of_other_formulas": [{"formula": "Ca2Rh3Ga9", "space_group": "C2/c", "share_of_atoms": 0.4, "formation_energy_eV_per_atom": -0.653, "structure_is_from": "Alexandria"}, {"formula": "CaRh2Ga8", "space_group": "Pbam", "share_of_atoms": 0.314, "formation_energy_eV_per_atom": -0.516, "structure_is_by_analogy": true}, {"formula": "CaGa4", "space_group": "I4/mmm", "share_of_atoms": 0.286, "formation_energy_eV_per_atom": -0.422, "structure_is_from": "the Materials Project"}], "energy_above_that_mixture_meV_per_atom": 66}, "structure": {"cell": {"a": 4.319, "c": 6.814}, "sites": [["Ca", "1a", 0, 0, 0], ["Rh", "1b", 0, 0, 0.5], ["Ga", "1c", 0.5, 0.5, 0], ["Ga", "4i", 0, 0.5, 0.3033]], "relaxed_in": "r²SCAN", "before_relaxation": {"source": "a calculated one from the Alexandria database", "space_group": "P4/mmm", "cell": {"a": 4.356, "c": 6.906}, "sites": [["Ca", "1a", 0, 0, 0], ["Rh", "1b", 0, 0, 0.5], ["Ga", "1c", 0.5, 0.5, 0], ["Ga", "4i", 0, 0.5, 0.303]]}}, "notes_on_the_results": {"notes": ["No lower state came from starting with parallel or opposed spins."]}, "run_times": {"relaxation_and_ground_state": ["The learned potential PET-MAD, first guess at the structure, which DFT may not use (7 atoms): 14 s on 4 vCPUs (AMD EPYC).", "r²SCAN single point, 9 runs: from 6 s (7 atoms, 256 k-points, light settings) to 23 s (14 atoms, 128 k-points, spin-polarised, light settings) on 4 vCPUs (AMD EPYC), summing to 1.9 min.", "r²SCAN relaxation (7 atoms, 294 k-points, 5 steps): 10 s on 4 vCPUs (AMD EPYC).", "r²SCAN single point with band energies (7 atoms, 384 k-points, bands at 179 k-points): 14 s on 4 vCPUs (AMD EPYC).", "Together these used 10 vCPU-minutes."]}}